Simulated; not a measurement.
{"material": "amorphous SiO₂/largely crystalline HfO₂ with an oxide layer of 50% Nb and 50% Tm, at 10.9×10¹⁴ cations/cm²", "family": "thinner and thicker dipole layers between amorphous silica and largely crystalline hafnia", "design": {"dopant": "Nb", "codopant": "Tm", "share": 50, "cations": 12}, "added_cations_1e14_per_cm2": {"Nb": 5.44, "Tm": 5.44}, "method": "Learned potentials made this structure. NEP89 quenched the two films, and PET-MAD relaxed them, and then, with every mass set to 25 u, melted the middle of the stack at 5000 K, held it at 3200 K for 4.5 ps, cooled it to 1400 K in 9 ps and then to 100 K, and relaxed it. r²SCAN in our DFT code at 500 eV (PAW, Γ point, dipole correction) then relaxed it for up to 12 steps, towards 0.12 eV/Å. Atoms tagged 0 stayed where the potentials put them, and those tagged 2 moved as one body. The undoped stacks' and crystalline oxides' values were calculated beforehand in our DFT code, with the same PAW files. A threshold shift is the vacuum step of a blank, which is the same stack with a layer of HfO₂, less this stack's. The learned potential is poor for open 4f shells, so it melted Lu in place of Tm, and only the DFT relaxation tells the two apart. There Tm is trivalent, with its 4f electrons held in the core, so their levels are left out of the gap. The blank's layer has as many cations as this one. What HSE06 adds to the blank is taken from a blank with eight. No cell was tested for whether bonds still join the silica to the hafnia.", "check_against_measurements": "At this dose the method failed its check. With La, Al and Y, mean shifts from the blank were 0.37 V off, where predicting no shift gives 0.29, though the three came out in the measured order. From the stack with no layer, which wasn't the check's zero, they were 0.20 V off. The measured values were interpolated or scaled from other doses, and the other elements and quantities are unchecked at this one. No measured shift was compared for Nb. No measured shift was compared for Tm.", "limits": "There is no silicon channel, gate metal or fixed charge, and the layer was put at the interface by hand. The potentials have no explicit long-range electrostatics. PET-MAD's energies favour large dipoles more than r²SCAN's do, so it probably exaggerates differences between layers. The slab's free faces can set its gap. The melt's height is fixed by an assumed volume for each oxide, which the added thickness mostly repeats.", "note": "This is one small glass. Its step scatters from glass to glass by 0.6 to 1.2 V, depending on the layer, so only the mean of many is a prediction. A state's shares are as our DFT code divides it among the atoms, and another division would give other shares.", "caution": "Some of these results are doubtful; see the notes after them.", "zero_of_the_shifts": "The blank only adds HfO₂ to HfO₂, which should shift nothing, yet its vacuum step lies 0.41 ± 0.05 V from that of the stack with no layer, for an unknown cause. So the zero of these shifts is unsure by about that much, and those from the blank were mostly more negative than the measured ones. This layer's mean shift is negative from the blank and positive from the stack with no layer, so the calculation doesn't show which way it moves a threshold.", "threshold_shift_of_all_cells_V": {"mean": -0.107, "standard_error": 0.078, "cells": 128, "mean_from_the_stack_with_no_layer": 0.303}, "r2SCAN": {"vacuum_step_hafnia_less_silica_eV": -0.971, "slab_gap_eV": 3.529, "highest_filled_state_shares": {"O": 0.95, "Si": 0.0, "Hf": 0.05, "Nb": 0.0, "Tm": 0.0}, "lowest_empty_state_shares": {"O": 0.32, "Si": 0.01, "Hf": 0.03, "Nb": 0.64, "Tm": 0.01}, "threshold_shift_V": -0.637, "largest_force_left_eV_per_angstrom": 0.041, "dopants": {"Nb": {"effective_coordination_number": 4.39, "oxygen_bond_angstrom": 1.903, "share_of_its_oxygens_on_Si": 0.12, "share_of_its_oxygens_on_Hf": 0.52}, "Tm": {"effective_coordination_number": 5.22, "oxygen_bond_angstrom": 2.212, "share_of_its_oxygens_on_Si": 0.36, "share_of_its_oxygens_on_Hf": 0.43}}, "Si_O_Si_bridges": 43, "oxygens_on_one_Si": 10, "O_O_bonds": 0}, "structure_from_the_learned_potentials": {"cell_angstrom": [10.5, 10.5, 31.0], "elements": "O Si O O O O Si O O O Si O O O Si O O Si O Si O Si O O O Si O Si Si O Si Si O O O O Si O O O O O Si O O O O O Si Si Si Si O O O O O O O O Si O O Si Si Si O O Si O Si O Hf O O O Hf Hf Hf O O O Hf Hf O O O Hf Hf O O Hf O O O O Hf O O Hf Hf Hf O O O O O O Hf O Hf O O O O O Hf O Hf Hf O Hf O Hf O O O O O O Hf O Hf O O O O O Hf Hf O O O O O O O O O Nb O O Nb O Nb Tm O Tm Nb O O Tm O O O Nb Tm Tm O O O O Nb O O O O O Tm O", "tags": "101011110110010110111010100010111101110000100001001010100100000101101100222222211122122112121111122112221122211121212121212121212211221212111211111111111111111111111111111111111111", "positions_angstrom": [[5.872, 7.469, 13.95], [9.276, 6.598, 8.752], [1.497, 10.331, 10.585], [2.996, 5.014, 5.035], [8.656, 1.914, 10.802], [9.624, 8.332, 11.966], [8.538, 3.379, 11.478], [10.106, 0.17, 12.323], [1.563, 6.036, 6.766], [8.806, 6.488, 10.284], [0.907, 0.916, 11.672], [9.256, 2.443, 7.32], [2.486, 1.594, 8.76], [7.793, 9.777, 13.225], [8.118, 1.306, 7.209], [8.147, 9.971, 10.515], [5.539, 5.44, 12.46], [5.619, 5.34, 8.306], [4.702, 3.189, 11.566], [2.809, 0.358, 9.756], [7.143, 3.986, 10.934], [3.418, 9.474, 7.289], [4.889, 9.71, 15.158], [8.483, 7.932, 8.234], [4.713, 1.107, 13.276], [4.455, 5.193, 5.738], [5.246, 6.572, 5.376], [1.819, 4.564, 6.103], [4.862, 1.591, 11.74], [4.248, 5.209, 7.396], [3.881, 0.1, 14.25], [0.668, 3.722, 10.216], [0.11, 6.122, 12.396], [9.713, 4.202, 10.725], [0.328, 7.123, 8.699], [7.996, 6.374, 12.727], [8.769, 9.736, 11.993], [1.742, 4.792, 10.816], [0.644, 3.569, 8.607], [4.739, 2.2, 7.452], [10.146, 8.079, 6.325], [4.772, 8.794, 6.714], [9.252, 6.742, 11.811], [6.522, 4.073, 7.787], [7.016, 1.912, 6.175], [3.622, 9.763, 8.892], [6.17, 6.789, 7.834], [6.216, 1.105, 11.054], [5.922, 2.996, 6.696], [5.887, 7.631, 6.461], [7.542, 0.945, 10.18], [8.675, 8.676, 6.808], [1.728, 1.27, 13.015], [8.685, 10.321, 6.857], [0.848, 2.269, 10.854], [0.257, 4.085, 6.0], [2.465, 3.141, 6.624], [4.27, 9.292, 22.318], [2.119, 8.528, 7.142], [7.323, 1.287, 8.623], [10.026, 3.853, 7.453], [3.101, 0.407, 6.556], [5.366, 3.873, 5.436], [5.639, 4.458, 11.198], [0.922, 7.451, 7.205], [6.6, 6.109, 13.482], [8.218, 1.586, 15.526], [9.201, 5.213, 7.853], [1.557, 5.369, 12.355], [5.217, 5.253, 9.855], [3.167, 1.871, 7.304], [7.318, 8.254, 5.971], [9.728, 2.4, 24.435], [8.373, 9.404, 25.896], [3.122, 5.899, 25.906], [8.372, 5.899, 25.897], [9.74, 5.898, 24.428], [7.071, 4.147, 25.534], [9.74, 9.401, 24.427], [0.193, 10.294, 15.321], [4.638, 0.504, 20.402], [6.462, 6.439, 18.536], [1.826, 7.649, 25.535], [7.077, 7.65, 25.527], [9.411, 6.018, 22.198], [8.314, 0.664, 23.945], [5.923, 2.402, 25.963], [8.346, 7.782, 21.783], [5.447, 5.784, 20.17], [3.064, 4.142, 23.954], [8.362, 9.757, 16.921], [1.818, 0.652, 25.542], [4.938, 3.987, 17.333], [4.235, 5.889, 22.194], [9.468, 2.244, 17.856], [1.802, 0.708, 20.267], [0.648, 2.074, 19.251], [0.67, 2.4, 25.965], [5.593, 4.147, 24.15], [3.077, 0.416, 21.795], [10.33, 4.278, 21.638], [4.488, 5.9, 24.433], [0.344, 4.147, 24.152], [5.932, 5.905, 25.955], [8.998, 8.204, 19.943], [9.639, 0.853, 20.223], [3.076, 7.652, 23.951], [5.592, 0.654, 24.151], [4.476, 2.401, 24.442], [9.67, 2.508, 22.361], [8.464, 0.793, 21.85], [1.484, 3.257, 20.967], [5.933, 9.398, 25.957], [9.705, 3.794, 19.802], [5.603, 7.651, 24.139], [9.608, 9.426, 22.281], [7.071, 0.652, 25.534], [9.69, 7.278, 17.561], [4.487, 9.401, 24.435], [6.085, 5.69, 16.626], [3.114, 2.403, 25.923], [2.696, 7.476, 21.861], [8.315, 4.141, 23.946], [5.585, 9.141, 20.62], [0.681, 5.903, 25.959], [6.527, 7.208, 21.154], [3.122, 9.403, 25.907], [7.715, 4.305, 17.148], [0.344, 0.654, 24.152], [3.063, 0.663, 23.956], [3.063, 4.152, 21.862], [3.984, 2.291, 22.27], [1.819, 4.147, 25.541], [8.364, 2.402, 25.914], [1.623, 5.665, 21.911], [0.355, 7.65, 24.142], [6.921, 2.001, 21.764], [8.328, 7.652, 23.941], [5.599, 2.308, 20.449], [7.828, 8.076, 18.169], [1.767, 6.063, 17.374], [0.68, 9.397, 25.958], [6.935, 4.294, 20.044], [2.114, 3.167, 18.171], [6.843, 1.98, 18.865], [2.964, 1.057, 15.267], [9.668, 7.765, 14.754], [10.159, 5.105, 15.558], [1.457, 7.62, 19.974], [1.731, 2.612, 14.462], [0.204, 2.433, 15.37], [4.45, 3.96, 20.425], [3.154, 4.424, 17.249], [2.873, 9.444, 13.664], [0.084, 6.795, 16.051], [2.005, 10.042, 16.505], [2.797, 3.809, 15.488], [6.944, 9.129, 15.02], [8.029, 3.39, 18.721], [1.783, 9.266, 21.97], [0.678, 0.433, 17.855], [0.618, 8.929, 13.752], [7.07, 7.467, 16.352], [1.678, 7.98, 15.462], [6.412, 9.24, 18.878], [2.668, 7.24, 18.621], [3.698, 7.462, 14.445], [0.307, 9.515, 20.395], [1.396, 3.994, 13.235], [3.702, 0.864, 10.958], [6.88, 5.114, 14.756], [7.173, 9.658, 21.691], [9.468, 0.711, 16.515], [3.095, 8.792, 17.803], [4.231, 6.195, 16.116], [2.607, 6.39, 12.98], [4.046, 7.666, 20.244], [3.78, 5.687, 18.84], [8.667, 3.678, 15.076], [8.653, 3.387, 13.046]]}, "structure_after_r2SCAN": {"cell_angstrom": [10.5, 10.5, 31.0], "elements": "O Si O O O O Si O O O Si O O O Si O O Si O Si O Si O O O Si O Si Si O Si Si O O O O Si O O O O O Si O O O O O Si Si Si Si O O O O O O O O Si O O Si Si Si O O Si O Si O Hf O O O Hf Hf Hf O O O Hf Hf O O O Hf Hf O O Hf O O O O Hf O O Hf Hf Hf O O O O O O Hf O Hf O O O O O Hf O Hf Hf O Hf O Hf O O O O O O Hf O Hf O O O O O Hf Hf O O O O O O O O O Nb O O Nb O Nb Tm O Tm Nb O O Tm O O O Nb Tm Tm O O O O Nb O O O O O Tm O", "tags": "101011110110010110111010100010111101110000100001001010100100000101101100222222211122122112121111122112221122211121212121212121212211221212111211111111111111111111111111111111111111", "positions_angstrom": [[6.092, 7.469, 13.986], [9.276, 6.598, 8.752], [1.573, 10.357, 10.625], [2.996, 5.014, 5.035], [8.77, 1.966, 10.717], [9.737, 8.361, 11.958], [8.644, 3.395, 11.481], [10.174, 0.218, 12.336], [1.563, 6.036, 6.766], [8.858, 6.517, 10.301], [0.981, 0.956, 11.693], [9.256, 2.443, 7.32], [2.486, 1.594, 8.76], [7.895, 9.763, 13.244], [8.118, 1.306, 7.209], [8.24, 10.005, 10.528], [5.711, 5.468, 12.488], [5.619, 5.34, 8.306], [4.805, 3.224, 11.613], [2.861, 0.38, 9.768], [7.25, 4.01, 10.94], [3.418, 9.474, 7.289], [5.004, 9.673, 15.15], [8.483, 7.932, 8.234], [4.838, 1.095, 13.256], [4.455, 5.193, 5.738], [5.246, 6.572, 5.376], [1.819, 4.564, 6.103], [4.963, 1.62, 11.734], [4.248, 5.209, 7.396], [4.019, 0.071, 14.218], [0.752, 3.75, 10.215], [0.303, 6.192, 12.338], [9.824, 4.255, 10.772], [0.328, 7.123, 8.699], [8.203, 6.337, 12.772], [8.864, 9.751, 12.006], [1.868, 4.798, 10.776], [0.644, 3.569, 8.607], [4.739, 2.2, 7.452], [10.146, 8.079, 6.325], [4.772, 8.794, 6.714], [9.401, 6.762, 11.805], [6.522, 4.073, 7.787], [7.016, 1.912, 6.175], [3.622, 9.763, 8.892], [6.17, 6.789, 7.834], [6.338, 1.157, 11.085], [5.922, 2.996, 6.696], [5.887, 7.631, 6.461], [7.634, 0.974, 10.178], [8.675, 8.676, 6.808], [1.829, 1.255, 13.026], [8.685, 10.321, 6.857], [0.945, 2.306, 10.871], [0.257, 4.085, 6.0], [2.465, 3.141, 6.624], [4.457, 9.237, 22.379], [2.119, 8.528, 7.142], [7.323, 1.287, 8.623], [10.026, 3.853, 7.453], [3.101, 0.407, 6.556], [5.366, 3.873, 5.436], [5.75, 4.483, 11.223], [0.922, 7.451, 7.205], [6.797, 6.098, 13.515], [8.425, 1.545, 15.558], [9.201, 5.213, 7.853], [1.718, 5.378, 12.323], [5.277, 5.25, 9.871], [3.167, 1.871, 7.304], [7.318, 8.254, 5.971], [9.888, 2.335, 24.499], [8.533, 9.339, 25.959], [3.282, 5.835, 25.969], [8.533, 5.834, 25.961], [9.901, 5.834, 24.492], [7.231, 4.082, 25.598], [9.9, 9.336, 24.49], [0.389, 10.284, 15.365], [4.824, 0.444, 20.454], [6.698, 6.366, 18.587], [1.986, 7.585, 25.599], [7.238, 7.586, 25.59], [9.575, 5.951, 22.264], [8.474, 0.599, 24.009], [6.083, 2.337, 26.027], [8.51, 7.712, 21.841], [5.639, 5.719, 20.204], [3.224, 4.077, 24.018], [8.535, 9.727, 16.97], [1.978, 0.587, 25.606], [5.12, 3.948, 17.376], [4.402, 5.831, 22.256], [9.654, 2.205, 17.906], [1.978, 0.673, 20.333], [0.825, 2.037, 19.32], [0.83, 2.335, 26.028], [5.753, 4.083, 24.214], [3.267, 0.359, 21.848], [10.486, 4.21, 21.713], [4.648, 5.835, 24.496], [0.505, 4.083, 24.216], [6.093, 5.84, 26.019], [9.182, 8.111, 20.004], [9.81, 0.792, 20.274], [3.237, 7.587, 24.015], [5.752, 0.589, 24.214], [4.636, 2.336, 24.506], [9.84, 2.428, 22.428], [8.642, 0.727, 21.907], [1.641, 3.207, 21.036], [6.094, 9.334, 26.02], [9.846, 3.72, 19.882], [5.763, 7.587, 24.202], [9.787, 9.358, 22.335], [7.231, 0.588, 25.598], [9.956, 7.374, 17.563], [4.648, 9.337, 24.498], [6.284, 5.645, 16.662], [3.274, 2.338, 25.987], [2.878, 7.407, 21.925], [8.475, 4.076, 24.01], [5.767, 9.083, 20.676], [0.841, 5.839, 26.023], [6.691, 7.136, 21.222], [3.282, 9.338, 25.97], [7.896, 4.233, 17.169], [0.504, 0.59, 24.215], [3.223, 0.599, 24.02], [3.234, 4.092, 21.922], [4.164, 2.237, 22.327], [1.98, 4.082, 25.605], [8.525, 2.337, 25.978], [1.797, 5.609, 21.99], [0.515, 7.586, 24.206], [7.086, 1.916, 21.797], [8.488, 7.587, 24.005], [5.776, 2.263, 20.486], [8.027, 8.019, 18.225], [1.991, 6.048, 17.393], [0.84, 9.332, 26.022], [7.092, 4.204, 20.083], [2.28, 3.168, 18.223], [7.017, 1.898, 18.904], [3.114, 1.032, 15.233], [9.907, 7.763, 14.745], [10.352, 5.128, 15.593], [1.636, 7.535, 20.042], [1.901, 2.627, 14.458], [0.394, 2.46, 15.385], [4.604, 3.914, 20.467], [3.342, 4.396, 17.273], [3.054, 9.417, 13.578], [0.319, 6.819, 16.06], [2.218, 10.03, 16.552], [3.0, 3.762, 15.51], [7.103, 9.122, 15.084], [8.197, 3.311, 18.752], [1.979, 9.208, 22.016], [0.866, 0.407, 17.902], [0.812, 8.971, 13.729], [7.263, 7.431, 16.401], [1.911, 7.994, 15.465], [6.614, 9.166, 18.937], [2.856, 7.21, 18.684], [3.892, 7.436, 14.426], [0.493, 9.452, 20.456], [1.557, 4.018, 13.23], [3.815, 0.922, 10.905], [7.067, 5.098, 14.783], [7.356, 9.583, 21.742], [9.655, 0.669, 16.566], [3.258, 8.784, 17.898], [4.448, 6.156, 16.102], [2.793, 6.373, 12.949], [4.222, 7.613, 20.296], [4.004, 5.677, 18.838], [8.87, 3.655, 15.105], [8.773, 3.338, 13.048]]}, "notes_on_the_results": {"known_limit": "Where our DFT code holds a lanthanide's 4f shell in the core, it uses pslibrary's PAW files with an added f projector. That projector was set by agreement with VASP, so a repeat in VASP isn't wholly independent. "}, "run_times": ["melt and quench of 2 cells with the learned potential PET-MAD, 64 runs (180 atoms): 2,581 to 5,042 s each on 4 vCPUs (AMD EPYC, Intel Xeon).", "r²SCAN relaxation in our DFT code, 128 runs (180 atoms): 157 to 736 s each on 16 vCPUs (AMD EPYC, Intel Xeon).", "HSE06 single point in our DFT code, 4 runs (180 atoms): 952 to 1,019 s each on 16 vCPUs (AMD EPYC)."]}